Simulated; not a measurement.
{"formula": "Ti9W4Co", "space_group": "P6_3/mmc", "property": "relaxed structure and formation energy", "method": {"name": "r²SCAN", "program": "dft", "known_error": "On alloys and other crystals with few anions or none in our tests, it missed measured formation enthalpies by 0.05 eV per atom and volumes by 1.5% on average. Its competing phases and elements may have used any of our builds. Put on one zero, their energies agreed within 0.13 meV per atom in nine of ten, but about one magnetic run in fifty ended in another state."}, "notes": ["A learned potential took the relaxation's first steps, and DFT finished it. No distortion of lower symmetry was looked for, except any that an order of spins or orbitals brings, so the crystal may be unstable against one.", "The values with spin–orbit coupling rest on a further run, with no atom moved. All the others leave it out.", "The hull is built from a list of measured and predicted phases of these elements, in the same method. Most of those were relaxed by a learned potential and then loosely by DFT, which in a few left the potential's cell as it was.", "In our tests the cohesive energies of 22 transition metals missed by 0.4 eV per atom on average, and a compound carries its elements' errors in proportion.", "The states at the Fermi level are averaged over about 0.1 eV.", "A label such as Ti1 counts that element's sites, in the structure's order.", "The formation energy is relative to ω-Ti (lower in r²SCAN than its usual form), bcc W and ferromagnetic fcc Co (lower in r²SCAN than its usual form).", "Our list of phases has no other structure of this formula, so none was compared.", "r²SCAN puts the magnetic metals Cr, Fe and Co too low in energy beside many of their compounds, so one that has been made can seem unstable, most of all where that element is among its competing phases. In our tests, the formation energies of CoSb, Co₂P, Zr₂Co, HfCo₂, FeGe, FeSi and Cr₃Si lay about 0.1 to 0.2 eV per atom above measured ones, but those of Pt's alloys with Cr or Fe (CrPt₃, FePt, FePt₃ and Fe₃Pt) lay about as far below."], "values": {"formation_energy_eV_per_atom": -0.019, "energy_above_hull_meV_per_atom": 70, "cohesive_energy_eV_per_atom": 5.64, "band_gap_eV": 0.0, "states_at_fermi_level_per_eV_per_atom": 1.05, "unenhanced_sommerfeld_coefficient_mJ_per_K2_per_mol_of_atoms": 2.48, "density_g_per_cm3": 8.62, "volume_Å3_per_atom": 16.86, "magnetic_order": "none", "formation_energy_with_spin_orbit_eV_per_atom": -0.014, "band_gap_with_spin_orbit_eV": 0.0, "states_at_fermi_level_with_spin_orbit_per_eV_per_atom": 1.02, "dimensions_of_bonding": 3, "is_polar": false, "nearest_neighbours_Å": {"Ti–Co": 2.4, "W–W": 2.62, "Ti–W": 2.68}, "neighbours": {"Ti1": "2 W at 2.68 Å, 1 Co at 2.94 Å and 10 Ti (4 at 2.99, 4 at 3.10 and 2 at 3.12 Å)", "Ti2": "1 Co at 2.40 Å, 4 W (1 at 2.80, 1 at 2.94 and 2 at 2.95 Å) and 9 Ti at 2.99 to 3.19 Å", "W1": "6 W at 2.62 Å and 6 Ti at 2.94 Å [icosahedron]", "W2": "4 W (2 at 2.62 and 2 at 2.88 Å) and 8 Ti (2 at 2.68, 2 at 2.80 and 4 at 2.95 Å) [icosahedron]", "Co": "9 Ti (6 at 2.40 and 3 at 2.94 Å)"}, "lowest_mixture_of_other_formulas": [{"formula": "Ti", "share_of_atoms": 0.5}, {"formula": "TiW4", "space_group": "R-3m", "share_of_atoms": 0.357, "formation_energy_eV_per_atom": -0.085, "structure_is_from": "our own calculations"}, {"formula": "TiCo", "space_group": "Pm-3m", "share_of_atoms": 0.143, "formation_energy_eV_per_atom": -0.408, "structure_is_from": "the Materials Project"}], "energy_above_that_mixture_meV_per_atom": 70}, "structure": {"cell": {"a": 8.211, "c": 8.087}, "sites": [["Ti", "6h", 0.54, 0.08, 0.25], ["Ti", "12k", 0.2037, 0.4074, 0.0604], ["W", "2a", 0, 0, 0], ["W", "6h", 0.883, 0.766, 0.25], ["Co", "2c", "1/3", "2/3", 0.25]], "relaxed_in": "r²SCAN", "before_relaxation": {"source": "a guess, made by putting other elements into a known structure and scaling its cell", "space_group": "P6_3/mmc", "cell": {"a": 8.261, "c": 8.001}, "sites": [["Ti", "6h", 0.542, 0.084, 0.25], ["Ti", "12k", 0.2014, 0.4028, 0.061], ["W", "2a", 0, 0, 0], ["W", "6h", 0.8884, 0.7768, 0.25], ["Co", "2c", "1/3", "2/3", 0.25]]}}, "notes_on_the_results": {"notes": ["No lower state came from starting with parallel or opposed spins."]}, "run_times": {"relaxation_and_ground_state": ["The learned potential PET-OMat, first guess at the structure, which DFT may not use (28 atoms): 15 s on 4 vCPUs (AMD EPYC).", "r²SCAN single point, 2 runs (28 atoms): 52 s (3×3×3 k-mesh, spin-polarised) and 52 s (5×5×5 k-mesh, light settings) on 4 vCPUs (Intel Xeon).", "r²SCAN single point, 21 runs: from 10 s (28 atoms, 180 k-points, light settings) to 3.0 min (56 atoms, 90 k-points, spin-polarised, light settings) on 16 vCPUs (Intel Xeon), summing to 19 min.", "r²SCAN relaxation (28 atoms, 5×5×5 k-mesh, 5 steps): 17 s on 16 vCPUs (Intel Xeon).", "r²SCAN single point with band energies (28 atoms, 5×5×5 k-mesh, bands at 58 k-points): 29 s on 16 vCPUs (Intel Xeon).", "r²SCAN single point with density of states (28 atoms, 4×4×4 k-mesh, 8×8×8 k-mesh for the density of states): 29 s on 16 vCPUs (Intel Xeon).", "r²SCAN+SOC single point with density of states (28 atoms, 4×4×4 k-mesh, 8×8×8 k-mesh for the density of states): 64 s on 16 vCPUs (Intel Xeon).", "Together these used 5.9 vCPU-hours."]}}